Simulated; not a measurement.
{"formula": "Y11Fe4In9", "space_group": "Cmmm", "property": "magnetic ground state among collinear orders", "method": {"name": "r²SCAN", "program": "dft", "known_error": "On metals of V to Ni other than oxides and halides in our tests, it told rightly whether a magnet has a net moment or is an antiferromagnet in 82 of 96, made strong magnets' net moments 14% too large on average, and gave moments to 13 of 22 that have no magnetic order. Its competing phases and elements may have used any of our builds. Put on one zero, their energies agreed within 0.13 meV per atom in nine of ten, but about one magnetic run in fifty ended in another state."}, "notes": ["The moments are spins alone, and a site's is that within a sphere whose radius is about 0.4 of its atom's shortest bond.", "A label such as Y1 counts that element's sites, in the structure's order.", "r²SCAN puts the magnetic metals Cr, Fe and Co too low in energy beside many of their compounds, so one that has been made can seem unstable, most of all where that element is among its competing phases.", "Plain r²SCAN's moments in the antiferromagnetic metals that we tested were about right where the measured ones are large, but 1 to 2 μB too high where those are about 2 μB or less. Plain r²SCAN also gives moments, small or large, to many metals that have no magnetic order."], "caution": "Some of these results are doubtful; see the notes after them.", "values": {"magnetic_order": "antiferromagnetic", "kind_of_order_is_decided_in_this_method": true, "net_moment_μB_per_formula_unit": 0.0, "site_moments_μB": {"Y1": [0.03, -0.03], "Y2": [0.21, -0.21], "Y3": [0.06, -0.06], "Y4": [0.21, -0.21], "Y5": [0.21, -0.21], "Fe": [2.41, -2.41]}, "list_of_orders": [{"order": "the ground state's order (spins opposed in none of the Fe–Fe pairs at 3.75 Å, none at 4.21 Å and all at 7.21 Å)", "energy_meV_per_magnetic_atom": -11.6}, {"order": "parallel spins", "energy_meV_per_magnetic_atom": 0}, {"order": "spins opposed in none of the Fe–Fe pairs at 3.75 Å, half at 4.21 Å and all at 7.21 Å", "energy_meV_per_magnetic_atom": 35}, {"order": "spins opposed in none of the Fe–Fe pairs at 3.75 Å, half at 4.21 Å and none at 7.21 Å", "energy_meV_per_magnetic_atom": 37}, {"order": "spins opposed in all of the Fe–Fe pairs at 3.75 Å, none at 4.21 Å and all at 7.21 Å", "energy_meV_per_magnetic_atom": 203}]}, "structure": {"cell": {"a": 14.365, "b": 21.555, "c": 3.746}, "sites": [["Y", "2a", 0, 0, 0], ["Y", "4g", 0.3057, 0, 0], ["Y", "4i", 0, 0.1637, 0], ["Y", "4i", 0, 0.3709, 0], ["Y", "8p", 0.2475, 0.1682, 0], ["Fe", "8q", 0.1466, 0.4024, 0.5], ["In", "2c", 0.5, 0, 0.5], ["In", "8q", 0.1058, 0.2649, 0.5], ["In", "8q", 0.1479, 0.0716, 0.5]], "relaxed_in": "r²SCAN", "starting_structure": "a guess, made by putting other elements into another crystal's structure, and relaxing or resizing it with learned potentials"}, "ground_state": {"method": "r²SCAN", "program": "dft", "energy_above_hull_meV_per_atom": 98}, "notes_on_the_results": {"notes": ["By their coarse meshes of k-points, the list's energies can be several meV off.", "Spins are parallel out to 7.03 Å, and opposed in all of the Fe–Fe pairs at 7.21 Å and in none at 7.49 Å. The spins form (010) layers 4.2 to 6.6 Å apart, two up and two down.", "This is the lowest state found from 22 collinear starts. The list's distances and energies, per Fe, are from rougher runs with fewer k-points, on the structure relaxed from parallel spins. With the full k-points, and relaxed only where that promised a gain, this state lies 12.6 meV per Fe below parallel spins. Relaxing this order promised next to no gain, so its structure is the one to which the parallel start relaxed. The list leaves out further states, from +68 up."]}}